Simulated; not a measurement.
{"formula": "CuInBi", "space_group": "F-43m", "property": "Bader charges", "method": {"name": "r²SCAN, with Bader's analysis of the density", "program": "our DFT code", "known_error": "In our tests on over 100 crystals, our DFT code's and VASP's mean charges of an element differed by 0.01 e in the median, and by about 0.3 e at most, in perchlorates, where our DFT code's match a calculation with all the electrons."}, "notes": ["A Bader charge is not an oxidation state: in a salt it's usually smaller, and in an alloy it also counts how the atoms share the space.", "Our own script averages the atoms' charges, and gives any maximum of the density on a bond between two like atoms of a non-metal or metalloid to those atoms.", "Electrons between the atoms, as in an electride, count as an atom's unless the density has a maximum there.", "The values leave out spin–orbit coupling."], "values": {"mean_charges_e": {"Cu": -0.2, "In": 0.3, "Bi": -0.11}, "mean_basin_volumes_Å3": {"Cu": 16.3, "In": 24.0, "Bi": 30.7}}, "structure": {"cell": {"a": 6.572}, "sites": [["Cu", "4a", 0, 0, 0], ["In", "4c", 0.25, 0.25, 0.25], ["Bi", "4d", 0.75, 0.75, 0.75]], "relaxed_in": "r²SCAN", "starting_structure": "a calculated one from the Alexandria database"}, "ground_state": {"method": "r²SCAN", "program": "our DFT code", "energy_above_hull_meV_per_atom": 141, "magnetic_order": "none"}, "run_times": {"this_property": ["Our DFT code, r²SCAN single point with Bader charges (3 atoms, 14×14×14 k-mesh): 13 s on 4 vCPUs (Intel Xeon)."]}}